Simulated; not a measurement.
{"step": "CH3OH* → CH3* + OH*", "covered_by": "CO*, 6 in the cell, or 5.9 a nm²", "face": "Ru(0001)", "about": "Part of a network of reactions for the thermal atomic layer deposition of Ru on itself. The slab was cut from the crystal at rev-vdW-DF2's lattice (a = 2.711, c = 4.276 Å), and is 6.4 Å thick, with its lowest 50% of atoms held. In rev-vdW-DF2's tests of this slab with Cl, CO and an adatom, a finer k-mesh than the energies' moved an energy of adsorption by up to 0.01 eV (0.5%), a wider cell (where the site was the same) by 0.01 eV (0.6%), and more held layers by 0.07 eV (3.3%), where the percentages are of those energies' mean size.", "method": "Plane-wave PAW DFT in our DFT code. rev-vdW-DF2 made the structures and vibrations, from starts that learned potentials proposed, and r²SCAN+rVV10, optB88-vdW and RPBE are single points on those structures. optB88-vdW is close kin to rev-vdW-DF2, so their agreement shows little. RPBE has no dispersion, so it binds large fragments too weakly, to the slab and to each other. A star marks what is adsorbed. Energies are electronic, with no zero-point energy unless they say so. PET-MAD ran with D3 dispersion. The slab is Ru64, with its lowest 32 atoms held, in a cell of 1.02 nm² by 22.5 Å, with a dipole correction. Its k-mesh is 2×2 shifted for structures and 3×3 shifted for energies, which are extrapolated from a Gaussian smearing of 0.2 eV. Each energy had a search for lower electronic states. rev-vdW-DF2's also tested for a magnet, and the other methods have spin only where it found one. In a bond or a structure the slab's atoms are marked (s) and the layer's (l), and z is from the slab's highest atom under the layer alone. Atoms count as bonded within 1.22 times the sum of their covalent radii plus 0.1 Å, and hollows of different stacking aren't told apart. Wavenumbers are with the slab held still, so by the reduced mass the stretch of a bond to one of its atoms is too low, by up to about half where that atom is much the lighter. The layer is held still too, so the stretch of a heavy atom's bond to one of its light atoms can be several times too low. The layer's copies are spectators, and whatever the equation names is added to them. Every structure has that same count, which stay whole on the slab but are arranged anew, and its energy is taken against the layer alone, as its own search arranged it, which needn't be the lowest way. What is added can squeeze the spectators into the rest of a small cell, which can cost more than on a wide face at this coverage. Only a metal atom that is added, bare or in a complex, may bond to spectators, and not if one of its ligands is their like. Any other bond to one counts as another species, and so as another step. Whether such a layer would form, or last at a process's temperature, isn't tested here. Each reactant and product is at its lowest found, in a cell of its own with the whole layer.", "the_layer_alone_in_rev-vdW-DF2": {"copies_by_their_bonds": {"C to 1 Ru": 6}}, "search": "The learned potential PET-MAD began 18 scans and 40 guesses with the bonds half made, tried tops in 112 further arrangements of the spectators, and refined the lowest. DFT tried 3 of its lowest paths, and a lower one may exist. Moves between sites, of the spectators too, are taken to be faster than the step.", "known_errors": ["Against 15 barriers of small molecules on Ru, Rh, Ir and NiAl, derived from measurements (three are those of functionals that match molecular beams, one of them RPBE), the mean absolute error was 0.41 eV (46% of the mean size) in rev-vdW-DF2, 0.50 (55%) in r²SCAN+rVV10, 0.35 (39%) in optB88-vdW and 0.16 (18%) in RPBE. On average rev-vdW-DF2 put the 7 from the gas 0.56 eV (77%) too low, the 5 splittings on the surface 0.29 eV (31%) too low and the 3 recombinations 0.28 eV (22%) too high. In rev-vdW-DF2, 29 differences between them of over 0.2 eV (0.87 on average) were 58% off, and 86% had the right sign. So rev-vdW-DF2 missed our pass mark (0.2 eV and 25%, with differences under 50% off and 85% right in sign). RPBE met it. Trends between faces are barely tested. No measured case had a halogen, a precursor or a large ligand, or was on Mo or a silicide.", "That check is of clean faces. Among spectators only two values were checked, water's binding among O on Ru and CO's barrier to burning among O on Rh (with 0.44 of a layer, against the measured 0.5), and the mean absolute error was 0.18 eV (20% of the mean size) in rev-vdW-DF2, 0.33 (37%) in r²SCAN+rVV10, 0.18 (21%) in optB88-vdW and 0.27 (30%) in RPBE. These are too few for a pass.", "A lower arrangement may exist. A fragment that is no step's reactant has seldom had such a start.", "Of 161 random states and tops on covered faces, a search twice as long from another seed found one lower by over 0.1 eV for 29 (18%), by 1.12 eV at most, and only a higher one for 25. It found one for 1 of the 2 that had none.", "In 14 random cases with no spin in the narrower cells, VASP's r²SCAN+rVV10 gave the saddles' heights over their two ends within 0.008 eV of this program's on average (1.0% of their mean size), and 0.04 eV at worst."], "outcome": "The top is a saddle that was converged on DFT's forces, with a negative curvature along its mode. DFT relaxations from its two sides gave the structures before and after it. Those could stop at 0.05 eV/Å, so either may be a shelf and no true minimum.", "top_above_the_reactants_eV": {"covered": {"rev-vdW-DF2": 1.78, "r²SCAN+rVV10": 1.94, "optB88-vdW": 1.81, "RPBE": 1.96, "range": "0.18 eV, 10% of their mean size (0.16 eV without RPBE)"}, "clean": {"rev-vdW-DF2": 1.68, "r²SCAN+rVV10": 1.83, "optB88-vdW": 1.67, "RPBE": 1.82}}, "top_above_the_free_molecule_eV": {"covered": {"rev-vdW-DF2": 0.72, "r²SCAN+rVV10": 0.72, "optB88-vdW": 0.74, "RPBE": 1.9, "range": "1.18 eV, 116% of their mean size (0.02 eV without RPBE)", "signs": "agree"}, "clean": {"rev-vdW-DF2": 0.92, "r²SCAN+rVV10": 0.91, "optB88-vdW": 0.88, "RPBE": 1.7}}, "top_above_the_products_eV": {"covered": {"rev-vdW-DF2": 2.53, "r²SCAN+rVV10": 2.84, "optB88-vdW": 2.42, "RPBE": 2.34, "range": "0.50 eV, 20% of their mean size (0.42 eV without RPBE)"}, "clean": {"rev-vdW-DF2": 2.64, "r²SCAN+rVV10": 2.95, "optB88-vdW": 2.5, "RPBE": 2.38}}, "reaction_energy_eV": {"covered": {"rev-vdW-DF2": -0.75, "r²SCAN+rVV10": -0.9, "optB88-vdW": -0.61, "RPBE": -0.38, "range": "0.52 eV, 79% of their mean size (0.29 eV without RPBE)", "signs": "agree"}, "clean": {"rev-vdW-DF2": -0.96, "r²SCAN+rVV10": -1.12, "optB88-vdW": -0.83, "RPBE": -0.56}}, "rise_of_the_top_from_the_clean_face_eV": {"rev-vdW-DF2": -0.2, "r²SCAN+rVV10": -0.19, "optB88-vdW": -0.14, "RPBE": 0.2, "range": "0.40 eV, 219% of their mean size (0.06 eV without RPBE)", "signs": "differ, but only by RPBE's"}, "rates": {"about": "By transition-state theory, at kT/h over the highest in free energy of the top and the two sides, with no tunnelling, diffusion or count of equivalent paths. Where two fragments meet, a constant is per site, and is to be multiplied by both coverages. The adsorbate's atoms vibrate harmonically on a rigid slab, with imaginary modes and those under 50 cm⁻¹ raised to that, which understates the entropy of what is loosely bound. They leave out the layer's own vibrations and the entropy of its arrangements.", "°C": [200, 300, 400], "forward": {"rev-vdW-DF2_zero_point_change_to_the_top_eV": -0.15, "rev-vdW-DF2_prefactor_over_the_top_at_300_°C_per_s": "1.9e+13", "log10_rate_constant_per_s": {"rev-vdW-DF2": [-4.3, -1.1, 1.1], "r²SCAN+rVV10": [-5.9, -2.4, 0.0], "optB88-vdW": [-4.5, -1.3, 0.9], "RPBE": [-6.1, -2.6, -0.2], "range": [1.8, 1.5, 1.3], "range_without_RPBE": [1.6, 1.3, 1.1]}}, "backward": {"rev-vdW-DF2_zero_point_change_to_the_top_eV": 0.04, "rev-vdW-DF2_prefactor_over_the_top_at_300_°C_per_s": "6.3e+13", "log10_rate_constant_per_s": {"rev-vdW-DF2": [-13.6, -8.8, -5.4], "r²SCAN+rVV10": [-16.9, -11.5, -7.7], "optB88-vdW": [-12.4, -7.8, -4.6], "RPBE": [-11.6, -7.1, -4.0], "range": [5.3, 4.4, 3.7], "range_without_RPBE": [4.5, 3.7, 3.1]}}, "from_the_gas": {"about": "Of an ideal gas that is trapped at every collision, and then either leaves or takes this step, on 15 sites a nm². It assumes a free way to where the path begins, which may be a ready hole in the layer, so the real chance may be orders of magnitude lower.", "collisions_per_site_and_s_at_10_Pa": [14000.0, 13000.0, 12000.0], "log10_chance_per_collision_if_the_way_in_is_free": {"rev-vdW-DF2": [-10.6, -9.2, -8.2], "r²SCAN+rVV10": [-10.6, -9.2, -8.2], "optB88-vdW": [-10.8, -9.4, -8.3], "RPBE": [-23.1, -19.5, -16.9], "range": [12.5, 10.3, 8.7], "range_without_RPBE": [0.2, 0.2, 0.1]}}}, "in_rev-vdW-DF2": {"apart": {"CH3OH*": "O to 1 Ru", "CH3*": "C to 3 Ru", "OH*": "O to 3 Ru"}, "along_the_path": {"before": {"eV_against_the_top_on_the_structures_mesh": -1.66, "parting_C1–O5_Å": 1.46, "bonded": "O to 1 Ru"}, "top": {"eV_against_the_top_on_the_structures_mesh": 0.0, "parting_C1–O5_Å": 2.09, "bonded": "O to 2 Ru"}, "after": {"eV_against_the_top_on_the_structures_mesh": -2.1, "parting_C1–O5_Å": 3.02, "bonded": "C to 3 Ru; O to 2 Ru"}}, "at_the_top": {"bonds_to_the_slab_Å": {"O5–Ru(s)": [2.18, 2.19]}, "own_bonds_Å": {"C1–H2": 1.09, "C1–H3": 1.09, "C1–H4": 1.09, "O5–H6": 0.99}, "bader_charge_e": -0.13, "bader_charges_e": {"C1": 0.01, "H2": 0.1, "H3": 0.09, "H4": 0.08, "O5": -0.98, "H6": 0.57}, "work_function_eV": {"the_layer_alone": 6.17, "with_it": 5.76}, "wavenumbers_cm-1": "499i 87 117 138 158 171 338 558 700 720 890 1040 1355 1369 3007 3159 3192 3398", "to_the_nearest_spectators_Å": ["H6–O(l) 2.11", "H4–O(l) 2.83", "H2–O(l) 2.92"], "structure_Å": "C1 0.00 0.00 2.78; H2 1.08 0.06 2.90; H3 -0.55 -0.60 3.50; H4 -0.51 0.89 2.40; O5 0.14 -1.77 1.67; H6 -0.55 -2.30 2.14; Ru(s) 0.82 -2.79 -0.12; Ru(s) -0.49 -0.50 0.00; O(l) -1.70 -4.04 2.45; O(l) 0.71 3.43 2.64; O(l) 3.61 1.53 3.02"}}, "run_times": ["a search for a fragment's layers with the learned potential PET-MAD (104 atoms): 2,716 s on 16 vCPUs (AMD EPYC).", "anneals by molecular dynamics, and relaxations with a learned potential, and not DFT (76 atoms): 101 s on one shared H100.", "relaxations with a learned potential, and not DFT (76 atoms): 2 s on one shared H100.", "rev-vdW-DF2 relaxation of a slab in our DFT code, 4 runs (76 atoms): 64 to 133 s each on 16 vCPUs (AMD EPYC).", "rev-vdW-DF2 single point on a slab in our DFT code, with a search for lower electronic states, 3 runs (76 to 82 atoms): 46 to 353 s each on 16 vCPUs (AMD EPYC, Intel Xeon).", "a search for a fragment's poses with the learned potential PET-MAD (70 atoms): 134 s on 16 vCPUs (AMD EPYC).", "a search for a step's saddles with the learned potential PET-MAD, 2 runs (70 to 82 atoms): 1,470 to 3,141 s each on 16 vCPUs (AMD EPYC, Intel Xeon).", "a search for a fragment's poses among spectators with the learned potential PET-MAD (82 atoms): 514 s on 16 vCPUs (AMD EPYC).", "rev-vdW-DF2 search for a saddle and its ends in our DFT code, with the learned potential PET-MAD choosing the steps (82 atoms): 1,766 s on 16 vCPUs (AMD EPYC).", "r²SCAN+rVV10 single point on a slab in our DFT code, with a search for lower electronic states, 2 runs (76 to 82 atoms): 111 to 193 s each on 16 vCPUs (AMD EPYC).", "optB88-vdW single point on a slab in our DFT code, with a search for lower electronic states, 2 runs (76 to 82 atoms): 48 to 50 s each on 16 vCPUs (AMD EPYC).", "RPBE single point on a slab in our DFT code, with a search for lower electronic states, 2 runs (76 to 82 atoms): 36 to 41 s each on 16 vCPUs (AMD EPYC).", "rev-vdW-DF2 force constants of an adsorbate by finite differences in our DFT code (82 atoms): 419 s on 16 vCPUs (AMD EPYC)."]}